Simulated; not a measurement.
{"formula": "V2WRu", "space_group": "Fm-3m", "property": "plasma frequency and Fermi velocity", "method": {"name": "r²SCAN", "program": "The DFT code and BoltzTraP2 26.3.1", "known_error": "In our tests on 28 metals, its plasma frequencies missed the measured ones by 13% in the median and were mostly too high, most of all in the magnets Fe and FeSn, at 1.7 and 2.6 times the measured."}, "notes": ["BoltzTraP2 interpolated the bands from 5456 irreducible k-points. The sums over the Fermi surface are at 300 K, without spin–orbit coupling. The plasma frequency is Drude's, unscreened. All electrons are taken to have one mean free path λ, which isn't calculated. Correlations that make electrons heavier are left out."], "values": {"plasma_frequency_eV": 3.56, "rms_fermi_velocity_1e5_m_per_s": 4.54, "resistivity_times_mean_free_path_1e-16_ohm_m2": 19.6}, "structure": {"cell": {"a": 6.051}, "sites": [["V", "8c", 0.25, 0.25, 0.25], ["W", "4a", 0, 0, 0], ["Ru", "4b", 0.5, 0.5, 0.5]], "relaxed_in": "r²SCAN", "starting_structure": "a calculated one from the Alexandria database"}, "ground_state": {"method": "r²SCAN", "program": "dft", "energy_above_hull_meV_per_atom": 39, "magnetic_order": "none"}, "notes_on_the_results": {"notes": ["On their own k-mesh, these sums have 0.33 states per eV and atom at the Fermi level."]}, "run_times": {"this_property": ["r²SCAN single point with band energies, 9 runs (4 atoms, 9×9×9 k-mesh): from 7 s (bands at 56 k-points) to 13 s (bands at 752 k-points) on 4 vCPUs (AMD EPYC), summing to 87 s.", "r²SCAN single point with band energies, 4 runs (4 atoms, 9×9×9 k-mesh): from 10 s (bands at 1,819 k-points) to 13 s (bands at 1,818 k-points) on 16 vCPUs (AMD EPYC), summing to 47 s.", "BoltzTraP2, band interpolation and Boltzmann transport, 5 runs (4 atoms, 5 bands): from 8 s (56 irreducible k-points) to 56 s (2,024 irreducible k-points) on 4 vCPUs (AMD EPYC), summing to 1.7 min.", "BoltzTraP2, band interpolation and Boltzmann transport (4 atoms, 5 bands, 5,456 irreducible k-points): 6.7 min on 32 vCPUs (AMD EPYC).", "Together these used 4.0 vCPU-hours."]}}